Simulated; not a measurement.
{"formula": "NaCaUBr6", "space_group": "P-31c", "property": "electric field gradients and quadrupole couplings", "method": {"name": "r²SCAN+U (U = 1 eV on uranium)", "program": "dft", "known_error": "In our tests on 74 crystals, none a known magnet or with a U, 83 quadrupole couplings lay typically 10% from the measured ones, but small ones can be far off, and in four salts with nearly degenerate d orbitals Fe's Mössbauer splittings were mostly 1.6 to 3 times too large."}, "notes": ["The gradients are for atoms at rest. Vzz is the tensor's principal value of largest size. A coupling is the size of eQVzz/h, for the isotope's tabulated quadrupole moment Q (Stone, IAEA, INDC(NDS)-0833, 2021).", "Spin–orbit coupling is left out, which can move the gradients at and beside U. In our tests it moved some heavy elements' by next to nothing, and Bi's in Bi₂Se₃ by over half.", "The gradients are those of the magnetic state, whose order, uneven filling of the orbitals or slight distortion can give a site a gradient or an asymmetry that the structure's symmetry forbids. Where it makes a site's atoms differ, the largest is given. An NQR line leaves out the hyperfine field of that order, which would split it.", "The remaining notes are on the crystal's structure and ground state.", "The ground state's moments on uranium are the spins alone, without the orbital moments that spin–orbit coupling brings. The real moments on uranium, and their order, may be quite different, or they may vanish.", "In our tests on UO₂, CeO₂ and CeF₃, the gap in r²SCAN+U was about 1 to 3 eV too narrow (against the measured gaps in Chen and Kaltsoyannis, J. Phys. Chem. C 126, 11426, 2022; Lukens et al., Chemical Science, 2023; and Itoh et al., Journal of Luminescence, 2009).", "With spin–orbit coupling a gap in r²SCAN+U is usually too narrow, so it needn't be nearer the real one than the gap without.", "r²SCAN+U can choose the wrong magnetic order, or give one to a crystal that really has none."], "caution": "The crystal's structure or ground state is in some doubt; see the notes after the results.", "values": {"sites": {"Na": {"Vzz_1e21_V_per_m2": 0.038, "asymmetry": 0.0, "isotope": "23Na", "quadrupole_coupling_size_MHz": 0.096, "highest_NQR_line_MHz": 0.048}, "Ca": {"Vzz_1e21_V_per_m2": 0.24, "asymmetry": 0.0, "isotope": "43Ca", "quadrupole_coupling_size_MHz": 0.24, "highest_NQR_line_MHz": 0.051}, "U": {"Vzz_1e21_V_per_m2": null}, "Br": {"Vzz_1e21_V_per_m2": -9.74, "asymmetry": 0.38, "Vzz_axis": "at 83° to its shortest bond (to Ca)", "isotope": "79Br", "quadrupole_coupling_size_MHz": 72.7, "highest_NQR_line_MHz": 37.2}}}, "structure": {"cell": {"a": 7.392, "c": 13.092}, "sites": [["Na", "2b", 0, 0, 0], ["Ca", "2c", "1/3", "2/3", 0.25], ["U", "2d", "2/3", "1/3", 0.25], ["Br", "12i", 0.0032, 0.3473, 0.1261]], "relaxed_in": "r²SCAN+U (U = 1 eV on uranium)", "starting_structure": "a calculated one from the Alexandria database"}, "ground_state": {"method": "r²SCAN+U", "program": "dft", "energy_above_hull_meV_per_atom": 22, "magnetic_order": "ferromagnetic", "kind_of_order_is_decided_in_this_method": false}, "notes_on_the_results": {"notes": ["In 10²¹ V/m², Vzz comes out as +5.27 (asymmetry 0.00) at U. That isn't given as a value, since the f shell may be partly filled, and this calculation can't be relied on for which of its orbitals are filled.", "By Löwdin's projections, Br's p orbital along the axis of Vzz holds 1.88 electrons, and the two across it 1.80 each on average. These counts move charge from anions to cations, so they compare only between sites with like neighbours, and to about 0.03 electron. In our tests an imbalance of under 0.2 electron followed the gradient poorly.", "The remaining notes are on the crystal's structure and ground state.", "The magnetic order is undecided, since the lowest states are too close to rank with confidence. The spins lie 7.4 Å or more apart and hardly couple, so they would be paramagnetic at all but the lowest temperatures.", "The electrons with a U may settle in several states, and this is the lowest that a search found in this cell."]}, "run_times": {"this_property": ["r²SCAN+U single point with electric field gradients (18 atoms, 75 k-points, spin-polarised): 28 s on 16 vCPUs (Intel Xeon).", "r²SCAN+U single point (18 atoms, 75 k-points, spin-polarised): 37 s on 16 vCPUs (Intel Xeon).", "Together these used 17 vCPU-minutes."]}}